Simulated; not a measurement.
{"formula": "SrNiC2", "space_group": "Amm2", "property": "surface energy and band edges", "of": {"face": "(0 1 1)", "terminations": ["Sr, with C at 0.61 Å beneath it as cut", "Ni, with C at 0.59 Å beneath it as cut"]}, "method": {"name": "r²SCAN on a slab", "program": "dft"}, "notes": ["The cut breaks 13.1 Sr–C (2.82 Å) and 6.5 Ni–C (2.01 Å) bonds per nm², for the two new faces together.", "The slab's two sides differ, so its energy and stress are their means, and any pair of numbers is in the order of the terminations.", "The slab is bare and stoichiometric. A learned potential (PET-OMat) chose its cut.", "The remaining notes are on the crystal's structure and ground state.", "In an intermetallic compound, boride, carbide or silicide of a transition metal, the gap in r²SCAN can be too wide as well as too narrow."], "caution": "Some of these results are doubtful; see the notes after them.", "values": {"mean_surface_energy_J_per_m2": null, "ionisation_energy_eV": null, "electron_affinity_eV": null}, "structure": {"cell": {"a": 4.01, "b": 4.573, "c": 6.119}, "sites": [["Sr", "2a", 0, 0, 0], ["Ni", "2b", 0.5, 0, 0.3805], ["C", "4e", 0.5, 0.1452, 0.6871]], "relaxed_in": "r²SCAN", "starting_structure": "a calculated one from the Alexandria database", "slab": {"atoms": 24, "thickness_A": 22.0, "surface_cell": {"a": 3.82, "b": 4.01, "gamma": 90.0}}}, "ground_state": {"method": "r²SCAN", "program": "dft", "energy_above_hull_meV_per_atom": 0, "magnetic_order": "none"}, "notes_on_the_results": {"notes": ["Those differ slightly, which adds to the error of any difference between the runs, and can by itself fail a check.", "As cut, the slab seems to have an electric field inside, from a polar cut or from charge that passes between its sides, and it wasn't relaxed. Another termination of this face needn't have one. Such a field tilts a slab's levels, and makes its energy depend on its thickness. So its figures are unreliable, and none is given as a value."], "on_the_method": {"known_error": "None applies, since it gives no value."}}, "run_times": {"this_property": ["The learned potential PET-OMat, first guess at the structure, which DFT may not use (4 atoms): 10 s on 4 vCPUs (AMD EPYC).", "The learned potential PET-OMat, screening and relaxations of candidate slabs, 4 runs (at most 128 atoms): from 34 s (1 face) to 3.7 min (12 faces) on 16 vCPUs, summing to 5.8 min.", "r²SCAN single point, 10 runs: from 12 s (8 atoms, 1,890 k-points) to 3.3 min (32 atoms, 150 k-points, cell with vacuum) on 16 vCPUs, summing to 12 min.", "r²SCAN single point, 8 runs: from 10 s (4 atoms, 686 k-points) to 1.9 min (4 atoms, 3,888 k-points) on 4 vCPUs (Intel Xeon), summing to 6.0 min.", "r²SCAN relaxation in a fixed cell, 5 runs (cell with vacuum): from 15 s (32 atoms, 20 k-points, 5 steps) to 2.7 min (48 atoms, 48 k-points, 3 steps) on 16 vCPUs, summing to 4.9 min.", "r²SCAN single point with band energies (40 atoms, 49 k-points, bands at 24 k-points, cell with vacuum): 1.7 min on 16 vCPUs (Intel Xeon).", "r²SCAN single point with band energies, 2 runs (4 atoms, bands at 1 k-point): 7 s (7×7×7 k-mesh) and 8 s (384 k-points) on 4 vCPUs (Intel Xeon).", "HSE06 single point with band energies, 2 runs (4 atoms, 7×7×7 k-mesh): 13 s (bands at 5 k-points) and 13 s (bands at 7 k-points) on 16 vCPUs (AMD EPYC).", "HSE06 single point (28 atoms, 16 k-points, cell with vacuum): 71 s on 16 vCPUs (AMD EPYC).", "r²SCAN single point, 4 runs (cell with vacuum): from 67 s (24 atoms, 56 k-points) to 8.7 min (48 atoms, 108 k-points) on 16 vCPUs (Intel Xeon), summing to 14 min.", "r²SCAN single point (32 atoms, 20 k-points, cell with vacuum): 1.8 min on 4 vCPUs (Intel Xeon).", "HSE06 single point (32 atoms, 20 k-points, cell with vacuum): 14 min on 16 vCPUs (Intel Xeon).", "Together these used 15 vCPU-hours.", "These runs were for 5 cuts of its faces together."]}}